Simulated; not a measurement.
{"formula": "NaRaIrH6", "space_group": "F-43m", "property": "Mössbauer parameters", "of": {"nucleus": "193Ir"}, "method": {"name": "r²SCAN", "program": "dft", "known_error": "In our tests its isomer shifts missed 7 measured ones by 0.12 mm/s on average, of a range of 2.5, but none was in an alloy."}, "notes": ["The parameters are for atoms at rest. They are calculated with harder PAW data than usual. Velocities are for the γ ray of 73 keV.", "The isomer shift is against Ir metal, from the density at the nucleus by a straight line that is fitted to the measured shifts of 7 sites. So few sites make the known error itself unsure, and five of them are complex ions, which we calculated in salts of our own choice.", "The line was fitted to shifts from −2.26 to +0.26 mm/s, so one outside that range may be further off.", "The values leave out spin–orbit coupling.", "The remaining notes are on the crystal's structure and ground state.", "Nearly all the compounds of Ra from which the hull is built are copies of like elements' compounds, so a missing competing phase is likelier than usual.", "The gap in r²SCAN is typically 20 to 30% too narrow, by our tests.", "With spin–orbit coupling a gap in r²SCAN is usually too narrow, so it needn't be nearer the real one than the gap without."], "structure": {"cell": {"a": 7.977}, "sites": [["Na", "4a", 0, 0, 0], ["Ra", "4b", 0.5, 0.5, 0.5], ["Ir", "4c", 0.25, 0.25, 0.25], ["H", "24g", 0.0401, 0.25, 0.25]], "relaxed_in": "r²SCAN", "starting_structure": "a calculated one, made by putting other elements into a structure from the Materials Project or the Crystallography Open Database, with its cell estimated from like compounds, by learned potentials and a fit to DFT's volumes"}, "values": {"sites": {"Ir": {"isomer_shift_mm_per_s": 0.36, "quadrupole_splitting_mm_per_s": 0}}}, "ground_state": {"method": "r²SCAN", "program": "dft", "energy_above_hull_meV_per_atom": 0, "magnetic_order": "none"}, "notes_on_the_results": {"notes": ["By Löwdin's projections, Ir's d orbitals hold 8.04 electrons. These counts move charge from anions to cations, so they compare only between sites with like neighbours, and to about 0.03 electron."]}, "run_times": {"this_property": ["r²SCAN single point with electric field gradients (9 atoms, 7×7×7 k-mesh, 800 eV cutoff): 16 s on 4 vCPUs (Intel Xeon).", "r²SCAN single point (9 atoms, 7×7×7 k-mesh): 10 s on 4 vCPUs (Intel Xeon).", "Together these used 1.7 vCPU-minutes."]}}